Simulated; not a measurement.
{"series": "Sharp joins with HfSi(010)", "what_changes": "the other conductor, and with it the match of the lattices", "about": "These values are gathered from the members' own records, and the series may have further members that aren't given here. A pair of members is compared in the methods that have both. The methods disagree on it if two put it in opposite orders, each by more than any stated margin, and it's otherwise too close to tell if one is within that margin. Signs are counted likewise. A percentage is null where the mean size is within the margin. Agreement between methods doesn't show that they're right.", "quantities": [{"quantity": "the specific resistance at 300 K, in fΩ m²", "methods_and_checks": ["Landauer transmission at zero bias between perfect leads, by plane-wave DFT, with every method on one structure. The value is 1/G − (1/G₁ + 1/G₂)/2, where G₁ and G₂ are the ballistic conductances of the two leads alone. This method missed its lab check. On sharp joins of 27 pairs of elemental metals, the main method differed from the resistances measured in cold, mostly sputtered multilayers by a factor of 1.8 on average, with 16 too high, and several off by over threefold. A magnet counted by a quarter of the sum of its two spins' resistances. Without the 4 pairs that mix most in those samples the mean factor was 1.6. Where two pairs' measurements differ by over 75%, it ordered them rightly 83% of the time. Through a layer of h-BN it was many orders of magnitude under the one measurement, whose transferred sheet may not have been in clean contact. We found no usable measurement for a conducting liner, a residue or a compound's join."], "members": [{"member": "Cu(111)", "note": "12:2 cells of Cu:HfSi, with their closest rows 1° apart and strains of up to 2.3%. The first transmission failed in PBEsol+SOC, and was run again with other settings. In r²SCAN, PBEsol and LAK the slab has about 15 Å of each crystal, k-points that span 57 Å and Fermi–Dirac occupations at 300 K. In PBEsol+SOC the slab has about 15 Å of each crystal, k-points that span 38 Å and Fermi–Dirac occupations at 300 K. Other forms, in r²SCAN: 4.33 (0.01 J/m² higher).", "r²SCAN": 4.42, "PBEsol": 4.49, "LAK": 4.36, "PBEsol+SOC": 5.4}, {"member": "Mo(110)", "note": "10:2 cells of Mo:HfSi, with their closest rows 4° apart and strains of up to 2.8%. In r²SCAN, PBEsol, LAK and PBEsol+SOC: a crystal's potential in the slab strays from its bulk's by over 0.15 eV somewhere, so the slab may be too short.", "r²SCAN": 6.08, "PBEsol": 5.84, "LAK": 6.16, "PBEsol+SOC": 7.62}, {"member": "Ru(0001)", "note": "12:2 cells of Ru:HfSi, with their closest rows 1° apart and strains of up to 1.7%. In r²SCAN, PBEsol, LAK and PBEsol+SOC: a crystal's potential in the slab strays from its bulk's by over 0.15 eV somewhere, so the slab may be too short. In PBEsol+SOC: the sum over k-points may be over 5% off. In PBEsol+SOC: a crystal has few channels. Other forms, in r²SCAN: 5.36 (0.03 J/m² higher).", "r²SCAN": 5.23, "PBEsol": 5.16, "LAK": 5.27, "PBEsol+SOC": 7.72}], "agreement": {"margin": 0.02, "all methods": {"on_each_member's_sign": {"agree": 3, "disagree": 0}, "on_each_pair's_order": {"agree": 2, "disagree": 1}}, "PBEsol against r²SCAN": {"on_each_member's_sign": {"agree": 3, "disagree": 0}, "on_each_pair's_order": {"agree": 3, "disagree": 0}, "mean_difference": -0.08, "mean_absolute_difference_as_percent_of_the_mean_size": 2.4, "mean_absolute_difference_in_changes_between_members_as_percent_of_their_mean_size": 18.7}, "LAK against r²SCAN": {"on_each_member's_sign": {"agree": 3, "disagree": 0}, "on_each_pair's_order": {"agree": 3, "disagree": 0}, "mean_difference": 0.02, "mean_absolute_difference_as_percent_of_the_mean_size": 1.1, "mean_absolute_difference_in_changes_between_members_as_percent_of_their_mean_size": 8.4}, "PBEsol+SOC against r²SCAN": {"on_each_member's_sign": {"agree": 3, "disagree": 0}, "on_each_pair's_order": {"agree": 2, "disagree": 1}, "mean_difference": 1.67, "mean_absolute_difference_as_percent_of_the_mean_size": 31.8, "mean_absolute_difference_in_changes_between_members_as_percent_of_their_mean_size": 91.0}}}, {"quantity": "the work of adhesion (the least, where several interfaces were parted), in J/m²", "methods_and_checks": ["Plane-wave DFT, at 0 K, with the other methods as single points. Works of adhesion missed our lab check, on 12 similar pairs, nearly all with Cu. Clean cells at 0 K differed from the measurements, most of which were made hot, by 99% of their size on average (10 too high)."], "members": [{"member": "Cu(111)", "note": "12:2 cells of Cu:HfSi, with their closest rows 1° apart and strains of up to 2.3%.", "r²SCAN": 2.63, "PBEsol": 2.86, "RPBE": 2.02}, {"member": "Mo(110)", "note": "10:2 cells of Mo:HfSi, with their closest rows 4° apart and strains of up to 2.8%.", "r²SCAN": 3.64, "PBEsol": 3.86, "RPBE": 3.13}, {"member": "Ru(0001)", "note": "12:2 cells of Ru:HfSi, with their closest rows 1° apart and strains of up to 1.7%.", "r²SCAN": 3.76, "PBEsol": 4.06, "RPBE": 3.21}], "agreement": {"margin": 0.05, "all methods": {"on_each_member's_sign": {"agree": 3, "disagree": 0}, "on_each_pair's_order": {"agree": 3, "disagree": 0}}, "PBEsol against r²SCAN": {"on_each_member's_sign": {"agree": 3, "disagree": 0}, "on_each_pair's_order": {"agree": 3, "disagree": 0}, "mean_difference": 0.25, "mean_absolute_difference_as_percent_of_the_mean_size": 7.5, "mean_absolute_difference_in_changes_between_members_as_percent_of_their_mean_size": 7.1}, "RPBE against r²SCAN": {"on_each_member's_sign": {"agree": 3, "disagree": 0}, "on_each_pair's_order": {"agree": 3, "disagree": 0}, "mean_difference": -0.557, "mean_absolute_difference_as_percent_of_the_mean_size": 16.7, "mean_absolute_difference_in_changes_between_members_as_percent_of_their_mean_size": 8.8}}}]}